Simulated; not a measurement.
{"series": "NH* + O* → OH* + N*, on the clean faces of conductors", "what_changes": "the face", "about": "These values are gathered from the members' own records, and the series may have further members that aren't given here. A pair of members is compared in the methods that have both. The methods disagree on it if two put it in opposite orders, each by more than any stated margin, and it's otherwise too close to tell if one is within that margin. Signs are counted likewise. A percentage is null where the mean size is within the margin. Agreement between methods doesn't show that they're right.", "quantities": [{"quantity": "the reaction's energy, in eV", "methods_and_checks": ["Plane-wave PAW DFT. rev-vdW-DF2 made the structures and vibrations, from starts that learned potentials proposed, and r²SCAN+rVV10, optB88-vdW and RPBE are single points on those structures. optB88-vdW is close kin to rev-vdW-DF2, so their agreement shows little, and RPBE has no dispersion, so it binds large fragments too weakly. A star marks what is adsorbed. Each fragment is alone in its cell on a clean face, where a film that grows is crowded and rough. Energies are electronic, with no zero-point energy unless they say so. Against 9 binding energies of H, O and small molecules on Ru, Rh and Ir, derived from measurements, the mean absolute error was 0.33 eV (29% of the mean size) in rev-vdW-DF2, 0.49 (43%) in r²SCAN+rVV10, 0.33 (29%) in optB88-vdW and 0.29 (25%) in RPBE. In rev-vdW-DF2, all of them were too strong. RPBE's error is mostly that of NH₃ and two alkanes, which it binds too weakly or not at all. In rev-vdW-DF2, 7 differences between them of over 0.2 eV (0.61 on average) were 25% off, and 100% had the right sign. So rev-vdW-DF2 missed our pass mark (0.2 eV and 25%, with differences under 50% off and 85% right in sign). Trends between faces are barely tested. No measured case had a halogen, a precursor or a large ligand, or was on Mo or a compound."], "members": [{"member": "Al₃Sc(111)", "rev-vdW-DF2": 1.52, "r²SCAN+rVV10": 1.64, "optB88-vdW": 1.53, "RPBE": 1.53}, {"member": "Al₃Ta(110)", "rev-vdW-DF2": 1.0, "r²SCAN+rVV10": 1.1, "optB88-vdW": 1.04, "RPBE": 0.83}, {"member": "Al₃Ti(110)", "rev-vdW-DF2": 1.13, "r²SCAN+rVV10": 1.2, "optB88-vdW": 1.18, "RPBE": 0.99}, {"member": "C49-TiSi₂(021)", "rev-vdW-DF2": 0.35, "r²SCAN+rVV10": 0.19, "optB88-vdW": 0.4, "RPBE": 0.29}, {"member": "C54-TiSi₂(111)", "rev-vdW-DF2": 0.36, "r²SCAN+rVV10": 0.38, "optB88-vdW": 0.38, "RPBE": 0.39}, {"member": "C54-TiSi₂(131)", "rev-vdW-DF2": 0.87, "r²SCAN+rVV10": 1.0, "optB88-vdW": 0.85, "RPBE": 0.72}, {"member": "Co(0001)", "rev-vdW-DF2": 0.37, "r²SCAN+rVV10": 0.5, "optB88-vdW": 0.39, "RPBE": 0.45}, {"member": "CoAl(110)", "rev-vdW-DF2": 0.46, "r²SCAN+rVV10": 0.3, "optB88-vdW": 0.56, "RPBE": 0.59}, {"member": "CoSi(100)", "note": "N* has a moment, but r²SCAN+rVV10 would make the whole slab a magnet. So that method ran without spin, and its energy includes rev-vdW-DF2's change with spin, of -0.01 eV. OH* has a moment, but r²SCAN+rVV10 would make the whole slab a magnet. So that method ran without spin, and its energy includes rev-vdW-DF2's change with spin, of -0.00 eV.", "rev-vdW-DF2": 0.49, "r²SCAN+rVV10": 0.34, "optB88-vdW": 0.54, "RPBE": 0.31}, {"member": "CoSi₂(110)", "rev-vdW-DF2": 1.45, "r²SCAN+rVV10": 1.46, "optB88-vdW": 1.48, "RPBE": 1.55}, {"member": "CoSi₂(111)", "note": "N* moves an atom of the slab by 0.81 Å, so it doesn't simply lie on the face as that was cut.", "rev-vdW-DF2": 0.37, "r²SCAN+rVV10": 0.15, "optB88-vdW": 0.42, "RPBE": 0.54}, {"member": "CsCl-type RuSi(110)", "rev-vdW-DF2": 0.66, "r²SCAN+rVV10": 0.84, "optB88-vdW": 0.55, "RPBE": 0.35}, {"member": "Cu(111)", "rev-vdW-DF2": 0.68, "r²SCAN+rVV10": 0.68, "optB88-vdW": 0.69, "RPBE": 0.69}, {"member": "D0₂₃-ZrAl₃(110)", "rev-vdW-DF2": 0.71, "r²SCAN+rVV10": 0.69, "optB88-vdW": 0.76, "RPBE": 0.58}, {"member": "HfN(100)", "rev-vdW-DF2": 0.76, "r²SCAN+rVV10": 0.8, "optB88-vdW": 0.84, "RPBE": 1.07}, {"member": "HfSi(210)", "rev-vdW-DF2": 1.11, "r²SCAN+rVV10": 1.2, "optB88-vdW": 1.07, "RPBE": 0.84}, {"member": "Ir(100)", "rev-vdW-DF2": 0.25, "r²SCAN+rVV10": 0.25, "optB88-vdW": 0.26, "RPBE": 0.18}, {"member": "Ir(111)", "rev-vdW-DF2": 0.46, "r²SCAN+rVV10": 0.43, "optB88-vdW": 0.49, "RPBE": 0.43}, {"member": "Ir(211)", "rev-vdW-DF2": 0.15, "r²SCAN+rVV10": 0.07, "optB88-vdW": 0.15, "RPBE": 0.15}, {"member": "IrAl(110)", "rev-vdW-DF2": 0.81, "r²SCAN+rVV10": 0.78, "optB88-vdW": 0.85, "RPBE": 0.86}, {"member": "IrSi(011)", "rev-vdW-DF2": -0.37, "r²SCAN+rVV10": -0.27, "optB88-vdW": -0.42, "RPBE": -0.43}, {"member": "MnP-type RhSi(011)", "rev-vdW-DF2": -0.48, "r²SCAN+rVV10": -0.5, "optB88-vdW": -0.46, "RPBE": -0.6}, {"member": "Mo(110)", "rev-vdW-DF2": 0.92, "r²SCAN+rVV10": 0.92, "optB88-vdW": 0.92, "RPBE": 0.91}, {"member": "Mo(111)", "rev-vdW-DF2": 0.25, "r²SCAN+rVV10": 0.23, "optB88-vdW": 0.23, "RPBE": 0.0}, {"member": "Mo(321)", "rev-vdW-DF2": 0.52, "r²SCAN+rVV10": 0.54, "optB88-vdW": 0.51, "RPBE": 0.38}, {"member": "Mo₃Si(110)", "rev-vdW-DF2": 0.72, "r²SCAN+rVV10": 0.73, "optB88-vdW": 0.72, "RPBE": 0.46}, {"member": "Mo₅Si₃(110)", "rev-vdW-DF2": 0.95, "r²SCAN+rVV10": 0.99, "optB88-vdW": 0.94, "RPBE": 0.81}, {"member": "NbSi₂(10-12)", "note": "NH* moves an atom of the slab by 0.77 Å, so it doesn't simply lie on the face as that was cut. O* moves an atom of the slab by 0.78 Å, so it doesn't simply lie on the face as that was cut. N* moves an atom of the slab by 0.78 Å, so it doesn't simply lie on the face as that was cut.", "rev-vdW-DF2": 0.83, "r²SCAN+rVV10": 0.83, "optB88-vdW": 0.92, "RPBE": 0.73}, {"member": "Ni(111)", "rev-vdW-DF2": 0.51, "r²SCAN+rVV10": 0.4, "optB88-vdW": 0.51, "RPBE": 0.53}, {"member": "NiAl(100)", "rev-vdW-DF2": 0.17, "r²SCAN+rVV10": 0.0, "optB88-vdW": 0.31, "RPBE": 0.26}, {"member": "NiAl(110)", "rev-vdW-DF2": 0.81, "r²SCAN+rVV10": 0.81, "optB88-vdW": 0.89, "RPBE": 0.85}, {"member": "NiSi(010)", "rev-vdW-DF2": 0.65, "r²SCAN+rVV10": 0.65, "optB88-vdW": 0.69, "RPBE": 0.63}, {"member": "NiSi(111)", "rev-vdW-DF2": 0.67, "r²SCAN+rVV10": 0.74, "optB88-vdW": 0.68, "RPBE": 0.54}, {"member": "NiSi₂(111)", "rev-vdW-DF2": -0.07, "r²SCAN+rVV10": -0.1, "optB88-vdW": -0.07, "RPBE": -0.09}, {"member": "Ni₂Al₃(10-11)", "rev-vdW-DF2": 0.33, "r²SCAN+rVV10": 0.26, "optB88-vdW": 0.35, "RPBE": 0.22}, {"member": "Pt(111)", "rev-vdW-DF2": 0.38, "r²SCAN+rVV10": 0.43, "optB88-vdW": 0.38, "RPBE": 0.27}, {"member": "PtSi(011)", "note": "NH* moves an atom of the slab by 1.4 Å, so it doesn't simply lie on the face as that was cut. O* moves an atom of the slab by 1.6 Å, so it doesn't simply lie on the face as that was cut. N* moves an atom of the slab by 1.58 Å, so it doesn't simply lie on the face as that was cut.", "rev-vdW-DF2": 0.24, "r²SCAN+rVV10": 0.21, "optB88-vdW": 0.3, "RPBE": 0.12}, {"member": "Rh(100)", "rev-vdW-DF2": 0.17, "r²SCAN+rVV10": 0.21, "optB88-vdW": 0.16, "RPBE": 0.03}, {"member": "Rh(111)", "rev-vdW-DF2": 0.37, "r²SCAN+rVV10": 0.28, "optB88-vdW": 0.4, "RPBE": 0.43}, {"member": "Rh(211)", "rev-vdW-DF2": -0.24, "r²SCAN+rVV10": -0.35, "optB88-vdW": -0.23, "RPBE": -0.24}, {"member": "RhAl(110)", "rev-vdW-DF2": 1.01, "r²SCAN+rVV10": 1.05, "optB88-vdW": 1.05, "RPBE": 1.09}, {"member": "Ru(0001)", "rev-vdW-DF2": 0.55, "r²SCAN+rVV10": 0.56, "optB88-vdW": 0.56, "RPBE": 0.51}, {"member": "Ru(10-11)", "rev-vdW-DF2": 0.56, "r²SCAN+rVV10": 0.51, "optB88-vdW": 0.58, "RPBE": 0.58}, {"member": "Ru(10-15)", "rev-vdW-DF2": 0.15, "r²SCAN+rVV10": 0.09, "optB88-vdW": 0.11, "RPBE": 0.09}, {"member": "RuAl(100)", "rev-vdW-DF2": 0.21, "r²SCAN+rVV10": 0.21, "optB88-vdW": 0.29, "RPBE": 0.12}, {"member": "RuAl(110)", "rev-vdW-DF2": 0.47, "r²SCAN+rVV10": 0.56, "optB88-vdW": 0.51, "RPBE": 0.36}, {"member": "ScSi(010)", "rev-vdW-DF2": 0.11, "r²SCAN+rVV10": 0.09, "optB88-vdW": 0.13, "RPBE": 0.14}, {"member": "TaSi₂(10-12)", "note": "NH* moves an atom of the slab by 0.77 Å, so it doesn't simply lie on the face as that was cut. O* moves an atom of the slab by 0.77 Å, so it doesn't simply lie on the face as that was cut. N* moves an atom of the slab by 0.77 Å, so it doesn't simply lie on the face as that was cut.", "rev-vdW-DF2": 0.95, "r²SCAN+rVV10": 0.93, "optB88-vdW": 1.04, "RPBE": 0.86}, {"member": "TiN(100)", "rev-vdW-DF2": 0.9, "r²SCAN+rVV10": 1.11, "optB88-vdW": 1.12, "RPBE": 1.32}, {"member": "Ti₅Si₃(0001)", "note": "NH* has no spin in r²SCAN+rVV10, which would make the slab a stronger magnet. Its energy includes rev-vdW-DF2's change with spin less the clean slab's, of -0.02 eV. NH* had the program's warning on its electronic state: unconfirmed state. O* has no spin in r²SCAN+rVV10, which would make the slab a stronger magnet. Its energy includes rev-vdW-DF2's change with spin less the clean slab's, of -0.02 eV. O* had the program's warning on its electronic state: unconfirmed state. O* has an atom of O sunk below the slab's outer ones, and lies 0.24 eV in rev-vdW-DF2 under its lowest pose without that. Sites under a face weren't sought, so another face's or fragment's may have been missed. N* has no spin in r²SCAN+rVV10, which would make the slab a stronger magnet. Its energy includes rev-vdW-DF2's change with spin less the clean slab's, of -0.01 eV. N* had the program's warning on its electronic state: unconfirmed state. N* has an atom of N sunk below the slab's outer ones, and lies 1.59 eV in rev-vdW-DF2 under its lowest pose without that. Sites under a face weren't sought, so another face's or fragment's may have been missed. OH* has no spin in r²SCAN+rVV10, which would make the slab a stronger magnet. Its energy includes rev-vdW-DF2's change with spin less the clean slab's, of -0.04 eV. OH* had the program's warning on its electronic state: unconfirmed state.", "rev-vdW-DF2": -0.34, "r²SCAN+rVV10": -0.33, "optB88-vdW": -0.3, "RPBE": -0.41}, {"member": "W(110)", "rev-vdW-DF2": 1.07, "r²SCAN+rVV10": 1.07, "optB88-vdW": 1.07, "RPBE": 1.06}, {"member": "ZrSi₂(021)", "rev-vdW-DF2": 0.69, "r²SCAN+rVV10": 0.59, "optB88-vdW": 0.75, "RPBE": 0.6}, {"member": "hexagonal MoSi₂(10-11)", "rev-vdW-DF2": 0.86, "r²SCAN+rVV10": 0.89, "optB88-vdW": 0.83, "RPBE": 0.9}, {"member": "tetragonal MoSi₂(110)", "rev-vdW-DF2": 0.53, "r²SCAN+rVV10": 0.47, "optB88-vdW": 0.51, "RPBE": 0.51}, {"member": "tetragonal MoSi₂(112)", "note": "N* moves distant atoms of the slab by up to 0.46 Å, so its energy may include a change of the face itself.", "rev-vdW-DF2": 0.05, "r²SCAN+rVV10": -0.01, "optB88-vdW": 0.07, "RPBE": -0.22}, {"member": "tetragonal WSi₂(112)", "note": "O* moves distant atoms of the slab by up to 0.49 Å, so its energy may include a change of the face itself.", "rev-vdW-DF2": 0.0, "r²SCAN+rVV10": 0.05, "optB88-vdW": 0.02, "RPBE": -0.24}, {"member": "β-Mo₂N(001)", "rev-vdW-DF2": 0.29, "r²SCAN+rVV10": 0.25, "optB88-vdW": 0.32, "RPBE": 0.23}, {"member": "γ-TiAl(110)", "rev-vdW-DF2": 0.62, "r²SCAN+rVV10": 0.59, "optB88-vdW": 0.65, "RPBE": 0.41}, {"member": "δ-Ni₂Si(100)", "rev-vdW-DF2": 0.43, "r²SCAN+rVV10": 0.4, "optB88-vdW": 0.51, "RPBE": 0.54}, {"member": "ε-TaN(10-11)", "rev-vdW-DF2": 1.06, "r²SCAN+rVV10": 1.11, "optB88-vdW": 1.07, "RPBE": 1.06}, {"member": "η₂-CuAl(001)", "rev-vdW-DF2": 0.57, "r²SCAN+rVV10": 0.33, "optB88-vdW": 0.69, "RPBE": 0.61}, {"member": "θ-CuAl₂(001)", "rev-vdW-DF2": 1.29, "r²SCAN+rVV10": 1.29, "optB88-vdW": 1.32, "RPBE": 1.24}, {"member": "θ-CuAl₂(101)", "note": "N* moves an atom of the slab by 0.82 Å, so it doesn't simply lie on the face as that was cut.", "rev-vdW-DF2": 0.71, "r²SCAN+rVV10": 0.71, "optB88-vdW": 0.76, "RPBE": 0.6}], "agreement": {"margin": 0.05, "all methods but RPBE": {"on_each_member's_sign": {"agree": 60, "disagree": 0, "too_close_to_tell": 3}, "on_each_pair's_order": {"agree": 1671, "disagree": 58, "too_close_to_tell": 224}}, "all methods": {"on_each_member's_sign": {"agree": 58, "disagree": 1, "too_close_to_tell": 4}, "on_each_pair's_order": {"agree": 1555, "disagree": 156, "too_close_to_tell": 242}}, "r²SCAN+rVV10 against rev-vdW-DF2": {"on_each_member's_sign": {"agree": 60, "disagree": 0, "too_close_to_tell": 3}, "on_each_pair's_order": {"agree": 1721, "disagree": 30, "too_close_to_tell": 202}, "mean_difference": -0.00794, "mean_absolute_difference_as_percent_of_the_mean_size": 10.6, "mean_absolute_difference_in_changes_between_members_as_percent_of_their_mean_size": 20.1}, "optB88-vdW against rev-vdW-DF2": {"on_each_member's_sign": {"agree": 61, "disagree": 0, "too_close_to_tell": 2}, "on_each_pair's_order": {"agree": 1757, "disagree": 4, "too_close_to_tell": 192}, "mean_difference": 0.0284, "mean_absolute_difference_as_percent_of_the_mean_size": 6.8, "mean_absolute_difference_in_changes_between_members_as_percent_of_their_mean_size": 10.7}, "RPBE against rev-vdW-DF2": {"on_each_member's_sign": {"agree": 59, "disagree": 0, "too_close_to_tell": 4}, "on_each_pair's_order": {"agree": 1644, "disagree": 77, "too_close_to_tell": 232}, "mean_difference": -0.0463, "mean_absolute_difference_as_percent_of_the_mean_size": 17.8, "mean_absolute_difference_in_changes_between_members_as_percent_of_their_mean_size": 29.9}}}, {"quantity": "the barrier, as the rise from the reactants to the highest of them, the top and the products, in eV", "methods_and_checks": ["Plane-wave PAW DFT. rev-vdW-DF2 made the structures and vibrations, from starts that learned potentials proposed, and r²SCAN+rVV10, optB88-vdW and RPBE are single points on those structures. optB88-vdW is close kin to rev-vdW-DF2, so their agreement shows little, and RPBE has no dispersion, so it binds large fragments too weakly. A star marks what is adsorbed. Each fragment is alone in its cell on a clean face, where a film that grows is crowded and rough. Energies are electronic, with no zero-point energy unless they say so. Against 15 barriers of small molecules on Ru, Rh, Ir and NiAl, derived from measurements (three are those of functionals that match molecular beams, one of them RPBE), the mean absolute error was 0.41 eV (46% of the mean size) in rev-vdW-DF2, 0.50 (55%) in r²SCAN+rVV10, 0.35 (39%) in optB88-vdW and 0.16 (18%) in RPBE. On average rev-vdW-DF2 put the 7 from the gas 0.56 eV (77%) too low, the 5 splittings on the surface 0.29 eV (31%) too low and the 3 recombinations 0.28 eV (22%) too high. In rev-vdW-DF2, 29 differences between them of over 0.2 eV (0.87 on average) were 58% off, and 86% had the right sign. So rev-vdW-DF2 missed our pass mark (0.2 eV and 25%, with differences under 50% off and 85% right in sign). RPBE met it. Trends between faces are barely tested. No measured case had a halogen, a precursor or a large ligand, or was on Mo or a silicide."], "members": [{"member": "Al₃Sc(111)", "rev-vdW-DF2": 1.67, "r²SCAN+rVV10": 1.72, "optB88-vdW": 1.71, "RPBE": 1.71}, {"member": "Al₃Ta(110)", "rev-vdW-DF2": 1.13, "r²SCAN+rVV10": 1.23, "optB88-vdW": 1.2, "RPBE": 1.12}, {"member": "Al₃Ti(110)", "rev-vdW-DF2": 1.13, "r²SCAN+rVV10": 1.2, "optB88-vdW": 1.18, "RPBE": 1.05}, {"member": "C49-TiSi₂(021)", "rev-vdW-DF2": 1.13, "r²SCAN+rVV10": 1.09, "optB88-vdW": 1.2, "RPBE": 1.07}, {"member": "C54-TiSi₂(111)", "rev-vdW-DF2": 0.53, "r²SCAN+rVV10": 0.64, "optB88-vdW": 0.57, "RPBE": 0.69}, {"member": "C54-TiSi₂(131)", "rev-vdW-DF2": 1.95, "r²SCAN+rVV10": 2.12, "optB88-vdW": 2.0, "RPBE": 1.95}, {"member": "Co(0001)", "rev-vdW-DF2": 1.41, "r²SCAN+rVV10": 1.5, "optB88-vdW": 1.46, "RPBE": 1.46}, {"member": "CoAl(110)", "rev-vdW-DF2": 1.42, "r²SCAN+rVV10": 1.54, "optB88-vdW": 1.49, "RPBE": 1.41}, {"member": "CoSi(100)", "note": "N* has a moment, but r²SCAN+rVV10 would make the whole slab a magnet. So that method ran without spin, and its energy includes rev-vdW-DF2's change with spin, of -0.01 eV. OH* has a moment, but r²SCAN+rVV10 would make the whole slab a magnet. So that method ran without spin, and its energy includes rev-vdW-DF2's change with spin, of -0.00 eV. The top has a moment, but r²SCAN+rVV10 would make the whole slab a magnet. So that method ran without spin, and its energy includes rev-vdW-DF2's change with spin, of -0.01 eV.", "rev-vdW-DF2": 1.01, "r²SCAN+rVV10": 0.92, "optB88-vdW": 1.09, "RPBE": 0.98}, {"member": "CoSi₂(110)", "rev-vdW-DF2": 1.45, "r²SCAN+rVV10": 1.49, "optB88-vdW": 1.48, "RPBE": 1.56}, {"member": "CoSi₂(111)", "note": "N* moves an atom of the slab by 0.81 Å, so it doesn't simply lie on the face as that was cut.", "rev-vdW-DF2": 0.59, "r²SCAN+rVV10": 0.72, "optB88-vdW": 0.58, "RPBE": 0.59}, {"member": "CsCl-type RuSi(110)", "rev-vdW-DF2": 1.25, "r²SCAN+rVV10": 1.45, "optB88-vdW": 1.2, "RPBE": 1.11}, {"member": "Cu(111)", "rev-vdW-DF2": 1.52, "r²SCAN+rVV10": 1.65, "optB88-vdW": 1.55, "RPBE": 1.5}, {"member": "D0₂₃-ZrAl₃(110)", "rev-vdW-DF2": 1.37, "r²SCAN+rVV10": 1.46, "optB88-vdW": 1.43, "RPBE": 1.35}, {"member": "HfN(100)", "rev-vdW-DF2": 0.92, "r²SCAN+rVV10": 0.97, "optB88-vdW": 1.01, "RPBE": 1.31}, {"member": "HfSi(210)", "rev-vdW-DF2": 1.8, "r²SCAN+rVV10": 1.92, "optB88-vdW": 1.85, "RPBE": 1.84}, {"member": "Ir(100)", "rev-vdW-DF2": 0.46, "r²SCAN+rVV10": 0.51, "optB88-vdW": 0.46, "RPBE": 0.43}, {"member": "Ir(111)", "rev-vdW-DF2": 1.56, "r²SCAN+rVV10": 1.64, "optB88-vdW": 1.59, "RPBE": 1.55}, {"member": "Ir(211)", "rev-vdW-DF2": 1.08, "r²SCAN+rVV10": 1.02, "optB88-vdW": 1.17, "RPBE": 1.38}, {"member": "IrAl(110)", "rev-vdW-DF2": 1.58, "r²SCAN+rVV10": 1.74, "optB88-vdW": 1.7, "RPBE": 1.57}, {"member": "IrSi(011)", "rev-vdW-DF2": 0.15, "r²SCAN+rVV10": 0.21, "optB88-vdW": 0.17, "RPBE": 0.13}, {"member": "MnP-type RhSi(011)", "note": "The minimum just before the top, with the reactants side by side, lies 0.11 eV below them apart, so the barrier from there is that much higher.", "rev-vdW-DF2": 0.01, "r²SCAN+rVV10": 0.0, "optB88-vdW": 0.06, "RPBE": 0.0}, {"member": "Mo(110)", "rev-vdW-DF2": 1.59, "r²SCAN+rVV10": 1.66, "optB88-vdW": 1.65, "RPBE": 1.63}, {"member": "Mo(111)", "rev-vdW-DF2": 0.59, "r²SCAN+rVV10": 0.61, "optB88-vdW": 0.6, "RPBE": 0.45}, {"member": "Mo(321)", "rev-vdW-DF2": 0.89, "r²SCAN+rVV10": 1.0, "optB88-vdW": 0.91, "RPBE": 0.94}, {"member": "Mo₃Si(110)", "rev-vdW-DF2": 0.72, "r²SCAN+rVV10": 0.73, "optB88-vdW": 0.76, "RPBE": 0.74}, {"member": "Mo₅Si₃(110)", "rev-vdW-DF2": 1.95, "r²SCAN+rVV10": 2.05, "optB88-vdW": 1.99, "RPBE": 1.89}, {"member": "NbSi₂(10-12)", "note": "NH* moves an atom of the slab by 0.77 Å, so it doesn't simply lie on the face as that was cut. O* moves an atom of the slab by 0.78 Å, so it doesn't simply lie on the face as that was cut. N* moves an atom of the slab by 0.78 Å, so it doesn't simply lie on the face as that was cut.", "rev-vdW-DF2": 1.09, "r²SCAN+rVV10": 1.13, "optB88-vdW": 1.2, "RPBE": 1.02}, {"member": "Ni(111)", "rev-vdW-DF2": 1.57, "r²SCAN+rVV10": 1.57, "optB88-vdW": 1.61, "RPBE": 1.61}, {"member": "NiAl(100)", "rev-vdW-DF2": 1.16, "r²SCAN+rVV10": 1.12, "optB88-vdW": 1.29, "RPBE": 1.26}, {"member": "NiAl(110)", "rev-vdW-DF2": 1.64, "r²SCAN+rVV10": 1.82, "optB88-vdW": 1.69, "RPBE": 1.62}, {"member": "NiSi(010)", "rev-vdW-DF2": 1.56, "r²SCAN+rVV10": 1.7, "optB88-vdW": 1.63, "RPBE": 1.65}, {"member": "NiSi(111)", "rev-vdW-DF2": 1.28, "r²SCAN+rVV10": 1.38, "optB88-vdW": 1.28, "RPBE": 1.18}, {"member": "NiSi₂(111)", "note": "The minimum just after the top lies 0.27 eV below the products apart, so the way back from there is that much higher. The minimum just before the top, with the reactants side by side, lies 0.35 eV below them apart, so the barrier from there is that much higher.", "rev-vdW-DF2": 0.0, "r²SCAN+rVV10": 0.0, "optB88-vdW": 0.0, "RPBE": 0.0}, {"member": "Ni₂Al₃(10-11)", "rev-vdW-DF2": 1.85, "r²SCAN+rVV10": 1.92, "optB88-vdW": 1.87, "RPBE": 1.86}, {"member": "Pt(111)", "rev-vdW-DF2": 1.56, "r²SCAN+rVV10": 1.74, "optB88-vdW": 1.59, "RPBE": 1.51}, {"member": "PtSi(011)", "note": "NH* moves an atom of the slab by 1.4 Å, so it doesn't simply lie on the face as that was cut. O* moves an atom of the slab by 1.6 Å, so it doesn't simply lie on the face as that was cut. N* moves an atom of the slab by 1.58 Å, so it doesn't simply lie on the face as that was cut. ", "rev-vdW-DF2": 1.14, "r²SCAN+rVV10": 1.26, "optB88-vdW": 1.31, "RPBE": 1.16}, {"member": "Rh(100)", "rev-vdW-DF2": 1.09, "r²SCAN+rVV10": 1.23, "optB88-vdW": 1.07, "RPBE": 0.97}, {"member": "Rh(111)", "rev-vdW-DF2": 1.56, "r²SCAN+rVV10": 1.63, "optB88-vdW": 1.6, "RPBE": 1.57}, {"member": "Rh(211)", "rev-vdW-DF2": 0.54, "r²SCAN+rVV10": 0.45, "optB88-vdW": 0.59, "RPBE": 0.73}, {"member": "RhAl(110)", "rev-vdW-DF2": 2.03, "r²SCAN+rVV10": 2.3, "optB88-vdW": 2.13, "RPBE": 2.07}, {"member": "Ru(0001)", "rev-vdW-DF2": 1.71, "r²SCAN+rVV10": 1.83, "optB88-vdW": 1.75, "RPBE": 1.67}, {"member": "Ru(10-11)", "rev-vdW-DF2": 1.43, "r²SCAN+rVV10": 1.49, "optB88-vdW": 1.43, "RPBE": 1.44}, {"member": "Ru(10-15)", "rev-vdW-DF2": 0.71, "r²SCAN+rVV10": 0.69, "optB88-vdW": 0.74, "RPBE": 0.88}, {"member": "RuAl(100)", "note": "The minimum just before the top, with the reactants side by side, lies 0.12 eV below them apart, so the barrier from there is that much higher.", "rev-vdW-DF2": 0.66, "r²SCAN+rVV10": 0.62, "optB88-vdW": 0.72, "RPBE": 0.72}, {"member": "RuAl(110)", "rev-vdW-DF2": 1.42, "r²SCAN+rVV10": 1.6, "optB88-vdW": 1.46, "RPBE": 1.35}, {"member": "ScSi(010)", "note": "The minimum just before the top, with the reactants side by side, lies 0.38 eV below them apart, so the barrier from there is that much higher.", "rev-vdW-DF2": 0.17, "r²SCAN+rVV10": 0.11, "optB88-vdW": 0.22, "RPBE": 0.28}, {"member": "TaSi₂(10-12)", "note": "NH* moves an atom of the slab by 0.77 Å, so it doesn't simply lie on the face as that was cut. O* moves an atom of the slab by 0.77 Å, so it doesn't simply lie on the face as that was cut. N* moves an atom of the slab by 0.77 Å, so it doesn't simply lie on the face as that was cut.", "rev-vdW-DF2": 1.22, "r²SCAN+rVV10": 1.25, "optB88-vdW": 1.33, "RPBE": 1.19}, {"member": "TiN(100)", "rev-vdW-DF2": 1.13, "r²SCAN+rVV10": 1.37, "optB88-vdW": 1.38, "RPBE": 1.67}, {"member": "Ti₅Si₃(0001)", "note": "NH* has no spin in r²SCAN+rVV10, which would make the slab a stronger magnet. Its energy includes rev-vdW-DF2's change with spin less the clean slab's, of -0.02 eV. NH* had the program's warning on its electronic state: unconfirmed state. O* has no spin in r²SCAN+rVV10, which would make the slab a stronger magnet. Its energy includes rev-vdW-DF2's change with spin less the clean slab's, of -0.02 eV. O* had the program's warning on its electronic state: unconfirmed state. O* has an atom of O sunk below the slab's outer ones, and lies 0.24 eV in rev-vdW-DF2 under its lowest pose without that. Sites under a face weren't sought, so another face's or fragment's may have been missed. N* has no spin in r²SCAN+rVV10, which would make the slab a stronger magnet. Its energy includes rev-vdW-DF2's change with spin less the clean slab's, of -0.01 eV. N* had the program's warning on its electronic state: unconfirmed state. N* has an atom of N sunk below the slab's outer ones, and lies 1.59 eV in rev-vdW-DF2 under its lowest pose without that. Sites under a face weren't sought, so another face's or fragment's may have been missed. OH* has no spin in r²SCAN+rVV10, which would make the slab a stronger magnet. Its energy includes rev-vdW-DF2's change with spin less the clean slab's, of -0.04 eV. OH* had the program's warning on its electronic state: unconfirmed state. The top has no spin in r²SCAN+rVV10, which would make the slab a stronger magnet. Its energy includes rev-vdW-DF2's change with spin less the clean slab's, of 0.00 eV. The top had the program's warning on its electronic state: unconfirmed state. ", "rev-vdW-DF2": 3.4, "r²SCAN+rVV10": 3.53, "optB88-vdW": 3.48, "RPBE": 2.96}, {"member": "W(110)", "rev-vdW-DF2": 1.65, "r²SCAN+rVV10": 1.74, "optB88-vdW": 1.7, "RPBE": 1.66}, {"member": "ZrSi₂(021)", "rev-vdW-DF2": 1.21, "r²SCAN+rVV10": 1.19, "optB88-vdW": 1.28, "RPBE": 1.15}, {"member": "hexagonal MoSi₂(10-11)", "rev-vdW-DF2": 0.94, "r²SCAN+rVV10": 1.01, "optB88-vdW": 0.94, "RPBE": 1.08}, {"member": "tetragonal MoSi₂(110)", "rev-vdW-DF2": 1.2, "r²SCAN+rVV10": 1.19, "optB88-vdW": 1.21, "RPBE": 1.27}, {"member": "tetragonal MoSi₂(112)", "note": "N* moves distant atoms of the slab by up to 0.46 Å, so its energy may include a change of the face itself.", "rev-vdW-DF2": 0.71, "r²SCAN+rVV10": 0.74, "optB88-vdW": 0.74, "RPBE": 0.55}, {"member": "tetragonal WSi₂(112)", "note": "O* moves distant atoms of the slab by up to 0.49 Å, so its energy may include a change of the face itself.", "rev-vdW-DF2": 0.71, "r²SCAN+rVV10": 0.84, "optB88-vdW": 0.74, "RPBE": 0.57}, {"member": "β-Mo₂N(001)", "rev-vdW-DF2": 1.31, "r²SCAN+rVV10": 1.19, "optB88-vdW": 1.34, "RPBE": 1.28}, {"member": "γ-TiAl(110)", "rev-vdW-DF2": 1.21, "r²SCAN+rVV10": 1.3, "optB88-vdW": 1.25, "RPBE": 1.18}, {"member": "δ-Ni₂Si(100)", "rev-vdW-DF2": 0.71, "r²SCAN+rVV10": 0.74, "optB88-vdW": 0.78, "RPBE": 0.85}, {"member": "ε-TaN(10-11)", "rev-vdW-DF2": 2.12, "r²SCAN+rVV10": 2.16, "optB88-vdW": 2.18, "RPBE": 2.14}, {"member": "η₂-CuAl(001)", "rev-vdW-DF2": 1.4, "r²SCAN+rVV10": 1.24, "optB88-vdW": 1.55, "RPBE": 1.54}, {"member": "θ-CuAl₂(001)", "rev-vdW-DF2": 1.92, "r²SCAN+rVV10": 2.16, "optB88-vdW": 1.94, "RPBE": 1.91}, {"member": "θ-CuAl₂(101)", "note": "N* moves an atom of the slab by 0.82 Å, so it doesn't simply lie on the face as that was cut. The minimum just after the top lies 0.25 eV below the products apart, so the way back from there is that much higher.", "rev-vdW-DF2": 1.37, "r²SCAN+rVV10": 1.45, "optB88-vdW": 1.47, "RPBE": 1.28}], "agreement": {"margin": 0.05, "all methods but RPBE": {"on_each_member's_sign": {"agree": 61, "disagree": 0, "too_close_to_tell": 2}, "on_each_pair's_order": {"agree": 1707, "disagree": 45, "too_close_to_tell": 201}}, "all methods": {"on_each_member's_sign": {"agree": 61, "disagree": 0, "too_close_to_tell": 2}, "on_each_pair's_order": {"agree": 1623, "disagree": 122, "too_close_to_tell": 208}}, "r²SCAN+rVV10 against rev-vdW-DF2": {"on_each_member's_sign": {"agree": 61, "disagree": 0, "too_close_to_tell": 2}, "on_each_pair's_order": {"agree": 1741, "disagree": 21, "too_close_to_tell": 191}, "mean_difference": 0.0673, "mean_absolute_difference_as_percent_of_the_mean_size": 7.5, "mean_absolute_difference_in_changes_between_members_as_percent_of_their_mean_size": 16.0}, "optB88-vdW against rev-vdW-DF2": {"on_each_member's_sign": {"agree": 61, "disagree": 0, "too_close_to_tell": 2}, "on_each_pair's_order": {"agree": 1768, "disagree": 9, "too_close_to_tell": 176}, "mean_difference": 0.0525, "mean_absolute_difference_as_percent_of_the_mean_size": 4.5, "mean_absolute_difference_in_changes_between_members_as_percent_of_their_mean_size": 7.9}, "RPBE against rev-vdW-DF2": {"on_each_member's_sign": {"agree": 61, "disagree": 0, "too_close_to_tell": 2}, "on_each_pair's_order": {"agree": 1694, "disagree": 57, "too_close_to_tell": 202}, "mean_difference": 0.0159, "mean_absolute_difference_as_percent_of_the_mean_size": 6.8, "mean_absolute_difference_in_changes_between_members_as_percent_of_their_mean_size": 21.1}}}]}